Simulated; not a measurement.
{"formula": "BiSb3Te6", "space_group": "Cm", "property": "self-trapping of a carrier as a small polaron", "of": {"carrier": "hole"}, "method": {"name": "r²SCAN+rVV10 supercell at one k-point, searched from several distortions in PBEsol, with the carrier's self-interaction avoided by taking its energy from an orbital of the distorted, neutral cell and its forces from a run with a twentieth of it", "program": "VASP 6.6.1, with our DFT code for the permittivities", "known_error": "In 34 cases in oxides and halides, of which only three were free holes, it agreed with measurement on whether a carrier traps itself."}, "notes": ["Only a few of the crystal's bonds and sites were distorted, so a trap elsewhere isn't ruled out.", "The values leave out spin–orbit coupling.", "The remaining notes are on the crystal's structure and ground state.", "The ground state's two gaps alone don't show whether spin–orbit coupling has inverted the bands.", "Without spin–orbit coupling, the gap in r²SCAN+rVV10 of a compound of Pb, Bi or Po can be far wider than the real one, as it is in PbTe and Bi₂Te₃.", "With spin–orbit coupling a gap in r²SCAN+rVV10 is usually too narrow, unless the bands are inverted, so it needn't be nearer the real one than the gap without."], "values": {"trapping_energy_eV": 0.0}, "structure": {"cell": {"a": 20.88, "b": 4.313, "c": 7.473, "beta": 96.87}, "sites": [["Bi", "2a", 0, 0, 0], ["Sb", "2a", 0.1931, 0, 0.3981], ["Sb", "2a", 0.4961, 0, 0.5022], ["Sb", "2a", 0.6881, 0, 0.8981], ["Te", "2a", 0.095, 0, 0.6962], ["Te", "2a", 0.2715, 0, 0.0896], ["Te", "2a", 0.4147, 0, 0.7988], ["Te", "2a", 0.5965, 0, 0.2028], ["Te", "2a", 0.7718, 0, 0.5937], ["Te", "2a", 0.9153, 0, 0.3132]], "relaxed_in": "r²SCAN+rVV10", "starting_structure": "a calculated one from the Alexandria database"}, "ground_state": {"method": "r²SCAN+rVV10", "program": "our DFT code", "energy_above_hull_meV_per_atom": 0, "magnetic_order": "none"}, "notes_on_the_results": {"notes": ["The supercell has 50 atoms, and its images lie 11.4 Å apart. In that cell, at one mean-value k-point, away from Γ, VASP relaxed seven starting distortions with PBEsol, in which none bound the hole, and then the likeliest of them with r²SCAN+rVV10. In r²SCAN+rVV10, at that k-point, the undistorted cell's highest filled orbital is 76% on Te, 19% on Sb and 5% on Bi, counting only what lies within spheres about the atoms.", "No self-trapped hole was found. From the likeliest starting structure it spread too far to count as localised in both functionals, even when the forces that it exerts on the atoms were artificially increased. So the trapping energy is given as 0. A large polaron, wider than the cell, isn't ruled out.", "A starting distortion around a single atom was calculated for Te, Bi and Sb. A lower state may have been missed, since the starting structures covered three of the six sites of Te."]}, "run_times": {"this_property": ["Our DFT code, r²SCAN single point, 2 runs (10 atoms): 8 s (36 k-points) and 26 s (135 k-points) on 4 vCPUs (AMD EPYC).", "Our DFT code, r²SCAN single point with band energies (10 atoms, 80 k-points, bands at 130 k-points): 25 s on 16 vCPUs (AMD EPYC).", "Our DFT code, r²SCAN single point with band energies, 2 runs (10 atoms, 80 k-points): 21 s (bands at 15 k-points) and 23 s (bands at 5 k-points) on 4 vCPUs (AMD EPYC).", "Our DFT code, r²SCAN DFPT permittivity and Born charges with their ground state (10 atoms, 25 k-points): 2.1 min on 16 vCPUs (AMD EPYC).", "Our DFT code, r²SCAN DFPT Γ-point phonons with their ground state (10 atoms, 25 k-points): 9.8 min on 16 vCPUs (AMD EPYC)."]}}